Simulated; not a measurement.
{"formula": "BiCuOSe", "space_group": "P4/nmm", "property": "point defect", "of": {"defect": "Ni on Cu's site"}, "method": {"name": "HSE06 supercell at one k-point, with the atoms held where r²SCAN left them after a search in PBEsol, and corrected for its size", "program": "VASP 6.6.1, with our DFT code for the band gap and the permittivities, our DFT code for the step to the valence-band top, and pydefect 0.10.1 for the correction", "known_error": "Twelve levels of V to Ni in five semiconductors, none an oxide or halide, lay 0.2 eV too near the valence band on average and up to 0.75. Any check of this hybrid's levels against measurement, here or in the notes, used r²SCAN's step from the supercell's highest filled level to the valence-band top. None was repeated with the hybrid's own step, which is used here. That step is calculated in our DFT code, and is taken to be the same in VASP."}, "notes": ["Charges from +3 to −1 were calculated, in a supercell of 64 atoms whose images lie 11.1 Å apart. There, at one mean-value k-point, away from Γ, VASP relaxed 25 defect structures with PBEsol, and then, with r²SCAN, the best at each charge that the defect held. A relaxation stops, often at its first step in the second functional, once it is predicted to gain under 4 meV more in the first or 8 meV in the second, and that gain is counted. One that runs out of steps may have up to 50 meV left. The size correction (after Kumagai and Oba) uses a static permittivity of 40 to 136 by axis.", "Where Ni has a partly filled d or f shell, its levels are less sure, since its structures and spins come from semilocal functionals, and a hybrid too can misplace such a shell.", "Only the nearest neighbours are listed, so longer bonds may be left out.", "The remaining notes are on the crystal's structure and ground state.", "The ground state's two gaps alone don't show whether spin–orbit coupling has inverted the bands.", "r²SCAN puts Cu's and Ag's filled d levels too high, so such a compound's gap is typically 0.6 to 1.1 eV too narrow, and can close.", "With spin–orbit coupling a gap in r²SCAN is usually too narrow, unless the bands are inverted, so it needn't be nearer the real one than the gap without."], "structure": {"origin_choice": 2, "cell": {"a": 3.916, "c": 9.035}, "sites": [["Bi", "2c", 0.25, 0.25, 0.3612], ["Cu", "2a", 0.75, 0.25, 0], ["O", "2b", 0.75, 0.25, 0.5], ["Se", "2c", 0.25, 0.25, 0.8276]], "relaxed_in": "r²SCAN", "starting_structure": "a calculated one from the Materials Project"}, "values": {"host_band_gap_eV": 1.13, "stable_charges": [1, 0], "transition_levels": [{"charges": "+1/0", "above_valence_band_eV": 0.76, "below_conduction_band_eV": 0.37}]}, "ground_state": {"method": "r²SCAN", "program": "our DFT code", "energy_above_hull_meV_per_atom": 0, "magnetic_order": "none"}, "notes_on_the_results": {"notes": ["VASP then ran HSE06 on four of the defect's structures and on the perfect cell, with the atoms held. Those are the states that were stable in r²SCAN or might become so, with any other spin that lay lowest in PBEsol but that neither of the two could hold, and the hybrid hasn't tested any other charge. The valence-band top is the perfect cell's highest level, moved by HSE06's own step from its k-point to the true top, and the gap of 1.1 eV is HSE06's by our DFT code. These values leave out spin–orbit coupling, which narrows the ground state's gap by 0.35 eV. The step from the perfect cell's highest filled level to the valence-band top is 0.15 eV, by two HSE06 runs in our DFT code on r²SCAN's structures: the perfect supercell at its one k-point, and the crystal's own cell on a k-mesh. Having only one k-point shifts that level, usually downwards through the exact exchange, and counting the step from it cancels that error.", "As the Fermi level rises through the gap, the defect's charge goes from +1 to 0. (+1/0) lies 0.76 eV above the valence-band top and 0.37 eV below the conduction-band bottom. No negative state was found to be stable in the gap (though the crossing (0/−1) lies only 0.26 eV inside the conduction band).", "Counting from the valence-band top, the study from r²SCAN's energies, in the same gap, has (+1/0) at 0.88 eV; (0/−1) at 1.08 eV. That study's figures are by VASP.", "At a charge of +1, with two unpaired electrons and 76% of the atoms' spin on one Ni, it has 4 Se at 2.42 to 2.45 Å and 2 Cu at 2.72 Å, where Cu had 4 Se at 2.50 Å and 4 Cu at 2.77 Å (of which 2 Cu are now 2.97 Å away). At a charge of 0, with one unpaired electron and 82% of the atoms' spin on one Ni, it has 3 Se at 2.33 to 2.42 Å and 2 Cu at 2.51 Å, where Cu had 4 Se at 2.50 Å and 4 Cu at 2.77 Å (of which 2 Cu are now 3.41 Å away and 1 Se is now 3.47 Å away), and lies 0.9 Å off the site.", "At least one of VASP's SCFs in the hybrid diverged. Our script discards such an SCF and tries again, with gentler mixing or else by direct minimisation (ALGO = All), which the inputs here may not show. A retry can fail too, or end in an electronic state that isn't the lowest."]}, "run_times": {"this_property": ["Our DFT code, r²SCAN single point (8 atoms, 64 k-points): 7 s on 4 vCPUs (Intel Xeon).", "Our DFT code, r²SCAN single point (8 atoms, 256 k-points): 6 s on 4 vCPUs (Intel Xeon).", "Our DFT code, HSE06 single point with band energies (8 atoms, 147 k-points, bands at 6 k-points): 1.7 min on 16 vCPUs (Intel Xeon).", "Our DFT code, r²SCAN single point with band energies (8 atoms, 128 k-points, bands at 4 k-points): 8 s on 4 vCPUs (Intel Xeon).", "Our DFT code, r²SCAN DFPT Γ-point phonons, permittivity and Born charges with their ground state (8 atoms, 256 k-points, 1,014-point k-mesh for the density and further k-points of its own for the field's response): 2.1 min on 4 vCPUs (AMD EPYC 9R45).", "Our DFT code, r²SCAN DFPT Γ-point phonons with their ground state (8 atoms, 1,152 k-points): 6 s on one H100 GPU.", "pydefect, finite-size charge corrections, 29 runs: 1 to 3 s each on 4 vCPUs, summing to 71 s.", "Our DFT code, HSE06 single point of the perfect supercell for the step to the valence-band top (64 atoms, 1 k-point): 65 s on 16 vCPUs (Intel Xeon).", "Our DFT code, HSE06 single point with band edges for the step to the valence-band top (8 atoms, 147 k-points): 27 s on 16 vCPUs (Intel Xeon).", "Its runs, timed or not, include those on the perfect crystal, and the semilocal search for the defect's structures."]}}